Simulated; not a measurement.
{"formula": "K2NHS2O6", "space_group": "C2/c", "property": "electric field gradients and quadrupole couplings", "method": {"name": "r²SCAN", "program": "dft", "known_error": "In our tests on 74 crystals, 83 quadrupole couplings of various elements lay typically 10% from the measured ones, and within 25% four times in five, though small ones can be far off."}, "notes": ["The gradients are for atoms at rest. Vzz is the tensor's principal value of largest size. A coupling is the size of eQVzz/h, for the isotope's tabulated quadrupole moment Q (Stone, IAEA, INDC(NDS)-0833, 2021). A site's number counts its element's sites in the structure's order.", "Our tests had no ²H, and no ¹⁴N in a molecule. Where water or a CH₃, NH₃ or NH₄ group turns, a measured coupling is an average, and can be far smaller.", "The remaining notes are on the crystal's structure and ground state.", "A real form can lie above another if it is made at high pressure or temperature. DFT can also misrank two forms, as r²SCAN puts rutile above anatase, and hcp Co above bcc.", "The gap in r²SCAN is typically 20 to 30% too narrow, by our tests."], "values": {"sites": {"K": {"Vzz_1e21_V_per_m2": -1.23, "asymmetry": 0.52, "isotope": "39K", "quadrupole_coupling_size_MHz": 1.79, "highest_NQR_line_MHz": 0.934}, "N": {"Vzz_1e21_V_per_m2": -12.4, "asymmetry": 0.26, "Vzz_axis": "at 90° to the line to its nearest atom, an H", "isotope": "14N", "quadrupole_coupling_size_MHz": 6.14, "highest_NQR_line_MHz": 5.0}, "H": {"Vzz_1e21_V_per_m2": 3.56, "asymmetry": 0.24, "isotope": "2H", "quadrupole_coupling_size_MHz": 0.246, "highest_NQR_line_MHz": 0.199}, "S": {"Vzz_1e21_V_per_m2": 4.87, "asymmetry": 0.18, "isotope": "33S", "quadrupole_coupling_size_MHz": 8.18, "highest_NQR_line_MHz": 4.11}, "O1": {"Vzz_1e21_V_per_m2": 13.0, "asymmetry": 0.13, "isotope": "17O", "quadrupole_coupling_size_MHz": 8.04, "highest_NQR_line_MHz": 2.4}, "O2": {"Vzz_1e21_V_per_m2": 12.7, "asymmetry": 0.19, "isotope": "17O", "quadrupole_coupling_size_MHz": 7.87, "highest_NQR_line_MHz": 2.35}, "O3": {"Vzz_1e21_V_per_m2": 12.7, "asymmetry": 0.23, "isotope": "17O", "quadrupole_coupling_size_MHz": 7.84, "highest_NQR_line_MHz": 2.33}}}, "structure": {"cell": {"a": 12.408, "b": 7.608, "c": 7.069, "beta": 89.83}, "sites": [["K", "8f", 0.1568, 0.1355, 0.3615], ["N", "4e", 0, 0.5797, 0.25], ["H", "4e", 0, 0.4467, 0.25], ["S", "8f", 0.0996, 0.3245, 0.8674], ["O", "8f", 0.0536, 0.2351, 0.032], ["O", "8f", 0.1481, 0.1983, 0.7369], ["O", "8f", 0.1694, 0.4714, 0.9136]], "relaxed_in": "r²SCAN", "starting_structure": "a measured one from the Crystallography Open Database"}, "ground_state": {"method": "r²SCAN", "program": "dft", "energy_above_hull_meV_per_atom": 55, "magnetic_order": "none"}, "notes_on_the_results": {"notes": ["By Löwdin's projections, N's p orbital along the axis of Vzz holds 1.83 electrons, and the two across it 1.29 each on average. These counts move charge from anions to cations, so they compare only between sites with like neighbours, and to about 0.03 electron. In our tests such counts followed large changes of a gradient, but not always those of about 10%.", "The remaining notes are on the crystal's structure and ground state.", "Another structure of this formula, one from the Materials Project in space group Cc, lies 7 meV per atom below the crystal."]}, "run_times": {"this_property": ["r²SCAN single point with electric field gradients (24 atoms, 135 k-points): 8 s on 16 vCPUs (AMD EPYC).", "r²SCAN single point (24 atoms, 135 k-points): 15 s on 16 vCPUs (AMD EPYC).", "Together these used 6.1 vCPU-minutes."]}}